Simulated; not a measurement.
{"formula": "GaSb", "space_group": "F-43m", "property": "relaxed structure and ground state", "method": {"name": "SCAN", "program": "VASP 6.6.1", "in_general": "The crystal is relaxed with density functional theory in VASP, a plane-wave PAW code, using SCAN, a meta-GGA functional, with spin. DFT starts from a learned potential's guess (PET-MAD or PET-OMat) where that lies near the starting structure, and from the starting structure too where the guess goes far. A few collinear magnetic orders are tried wherever a moment survives, and the relaxation keeps the starting symmetry unless such an order lowers it. All this is at 0 K, for perfectly ordered crystals, without zero-point energy, spin–orbit coupling, a Hubbard U or long-range dispersion forces. VASP gives the energies, forces and stresses, and our own optimiser moves the atoms and the cell, with the stress corrected for the finite cutoff."}, "values": {"volume_Å3_per_atom": 28.63, "density_g_per_cm3": 5.55, "formation_energy_eV_per_atom": -0.155, "band_gap_eV": 0.0, "magnetic_order": "none"}, "structure": {"cell": {"a": 6.119}, "sites": [["Ga", "4a", 0, 0, 0], ["Sb", "4c", 0.25, 0.25, 0.25]], "relaxed_in": "SCAN", "starting_structure": "a calculated one from the Materials Project", "before_relaxation": {"space_group": "F-43m", "cell": {"a": 6.137}, "sites": [["Ga", "4a", 0, 0, 0], ["Sb", "4c", 0.25, 0.25, 0.25]]}}, "notes_on_the_results": {"notes": ["Relaxed GaSb: space group F-43m, 2 atoms in the primitive cell, 28.63 Å³ per atom, 5.55 g/cm³", "Neighbours: Ga has 4 Sb at 2.65 Å [tetrahedron]. Sb has 4 Ga at 2.65 Å [tetrahedron].", "Formation energy: −0.155 eV per atom, from α-Ga (space group Cmce) and rhombohedral Sb (space group R-3m).", "Magnetism: no moments survive from a start with parallel spins.", "Band gap (SCAN): none, or under 0.05 eV, as the valence and conduction bands touch or nearly do. They are at most 0.01 eV apart, and the search goes no further. The density of states at the Fermi level, averaged over about 0.1 eV, is under 0.02 per eV per atom."]}, "run_times": {"this_calculation": ["VASP, SCAN single point (2 atoms, 5×5×5 k-mesh, spin-polarised, light settings): 22 min on 4 vCPUs (AMD EPYC).", "The learned potential PET-OMat, finite-difference Hessian to precondition DFT's relaxation, 2 runs (2 atoms): 10 s each on 4 vCPUs (AMD EPYC).", "VASP, SCAN relaxation (2 atoms, 9×9×9 k-mesh, 3 steps): 5.3 min on 4 vCPUs (AMD EPYC).", "VASP, SCAN relaxation (2 atoms, 12×12×12 k-mesh, 3 steps): 5.1 min on 16 vCPUs (AMD EPYC).", "VASP, SCAN single point with band energies (2 atoms, 9×9×9 k-mesh, bands at 320 k-points): 7.9 min on 4 vCPUs (AMD EPYC).", "Together these used 3.7 vCPU-hours."]}}